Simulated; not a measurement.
{"material": "amorphous Si₈₂Zr₁₈ oxynitride with 82% N", "family": "silicate glasses and oxynitrides", "design": {"base": "Si", "second": "Zr", "second_percent": 18, "third": null, "third_percent": 0, "fourth": null, "fourth_percent": 0, "nitrogen": 82}, "nominal_atomic_percent": {"N": 48.09, "O": 10.56, "Si": 33.91, "Zr": 7.44}, "method": "One cell of this glass, which learned potentials quenched from the melt and DFT then relaxed. One cell's values scatter about the glass's. Springs kept the hot anions from pairing. So fast a quench leaves more disorder than a real glass has, and the composition may really crystallise or unmix. VASP then calculated the cells in r²SCAN+rVV10 at one k-point, without spin. A cell counts as relaxed if no force is over 0.15 eV/Å. A learned potential proposes how the ions follow a strain or a field, and directions in which it slides are pinned. That can leave one cell's modulus a fifth too high. The moduli are Voigt's averages, an upper bound. Neighbours are counted within 1.32 times the cation's usual distance to its three nearest anions, and their means are over the cations. The mean bond length averages each kind of bond's median. The formation energy is from the elements' crystals and molecules, whose runs had their own cutoff and k-meshes, with no correction. The electrons' responses are plain r²SCAN's. The spectrum is of independent electrons on a finer mesh, with the empty bands raised by HSE06's shift. Tauc's line is fitted where α is 30,000 to 200,000 per cm, and no gap is given where it ends well below the cells' lowest transitions. The index is at 633 nm, from ε∞ in a finite field, with that spectrum's dispersion.", "check_against_measurements": {"summary": "Against measurements on dense films and bulk glasses of oxides and oxynitrides, this method's mean error, and its root-mean-square error in a change, were: density 1% low and 5% (45 cases); Young's modulus 18% low and 21% (29 cases); index 1% high and 3% (34 cases); dielectric constant κ 3% low and 37% (76 cases); Tauc gap 13% low and 23% (31 cases, and 1 with no value). Over amorphous materials of all sorts, they were 1% high and 2% for 50 bond lengths, and 1% high and 13% for 53 coordination numbers. No formation energy or thermal conductivity was compared.", "properties": {"density": {"bar": "met", "least_change_taken_as_resolved": "12%"}, "Young's modulus": {"bar": "missed, with an error in a change of 21% (23% among films), against a bar of 11% and 64% for predicting no change", "least_change_taken_as_resolved": "26%"}, "refractive index": {"bar": "missed, with an error in a change of 4.1% among films, against a bar of 3.5% and 19% for predicting no change", "least_change_taken_as_resolved": "7%"}, "dielectric constant κ": {"bar": "missed, with an error in a change of 37% (45% among films), against a bar of 15% and 90% for predicting no change", "least_change_taken_as_resolved": "45%"}, "Tauc gap": {"bar": "missed, with an error in a change of 23%, against a bar of 9% and 39% for predicting no change", "least_change_taken_as_resolved": "26%"}, "mean bond length": {"bar": "missed, with an error in a change of 2.7% among films, against a bar of 2% and 22% for predicting no change", "least_change_taken_as_resolved": "4%"}, "mean coordination number": {"bar": "missed, with an error in a change of 13% (15% among films), against a bar of 10% and 69% for predicting no change", "least_change_taken_as_resolved": "17%"}}}, "atoms_in_the_cell": {"N": 48, "O": 10, "Si": 34, "Zr": 7}, "density_g_per_cm3": 3.398, "youngs_modulus_gpa": 186.943, "mean_coordination": 4.317, "mean_bond_length_angstrom": 1.832, "formation_energy_ev_per_atom": -1.441, "bulk_modulus_gpa": 134.686, "shear_modulus_gpa": 73.677, "failures": [], "structure_from_the_learned_potential": {"cubic_cell_side_angstrom": 10.599, "positions_angstrom": {"N": [[5.996, 6.728, 8.796], [1.186, 5.043, 4.192], [9.214, 6.907, 5.121], [7.485, 8.373, 7.751], [1.385, 5.117, 9.351], [4.53, 5.355, 2.4], [3.841, 2.216, 6.949], [1.685, 3.821, 6.977], [2.471, 10.048, 10.27], [10.275, 8.677, 3.01], [7.779, 1.535, 4.956], [3.554, 6.663, 4.537], [7.463, 1.162, 10.36], [5.861, 0.326, 6.27], [5.212, 8.089, 6.445], [5.279, 1.933, 3.928], [2.387, 1.956, 9.242], [7.233, 5.678, 6.554], [1.944, 5.586, 1.283], [7.822, 4.076, 9.791], [8.875, 4.243, 4.464], [4.993, 1.04, 9.199], [5.157, 0.189, 1.345], [9.783, 10.515, 1.125], [9.446, 2.826, 7.023], [4.908, 9.27, 4.127], [0.222, 2.759, 3.381], [0.914, 7.765, 10.47], [3.434, 2.555, 2.367], [8.183, 7.117, 10.275], [3.616, 7.942, 0.99], [1.303, 6.447, 6.539], [7.789, 9.278, 4.828], [9.808, 0.518, 4.079], [1.435, 0.431, 2.355], [8.825, 9.425, 9.576], [6.015, 9.164, 10.285], [6.485, 6.042, 4.058], [1.199, 2.895, 1.112], [3.545, 10.244, 7.785], [5.827, 2.93, 1.105], [6.987, 5.425, 1.347], [9.162, 0.041, 6.948], [4.304, 5.294, 10.547], [10.115, 1.222, 9.347], [9.9, 5.624, 0.776], [4.254, 4.196, 5.022], [3.358, 7.559, 8.81]], "O": [[5.94, 7.938, 2.057], [0.998, 1.329, 6.964], [2.79, 8.57, 6.043], [8.563, 2.904, 1.484], [10.166, 8.217, 7.407], [2.308, 2.246, 4.511], [8.293, 7.357, 2.654], [9.92, 5.499, 7.497], [4.34, 4.91, 7.792], [6.169, 3.068, 6.525]], "Si": [[3.793, 2.786, 4.083], [7.97, 5.604, 4.982], [3.329, 0.462, 9.289], [6.235, 1.74, 5.358], [5.08, 8.97, 1.174], [4.966, 1.718, 2.149], [7.058, 8.057, 9.438], [2.196, 2.305, 7.532], [8.97, 0.353, 10.249], [0.798, 6.085, 0.042], [6.826, 6.681, 2.487], [1.724, 2.023, 2.792], [4.764, 0.788, 7.456], [8.946, 9.202, 7.883], [4.809, 5.542, 4.077], [10.049, 1.356, 7.65], [8.957, 8.177, 3.958], [1.035, 5.159, 7.715], [8.683, 0.139, 5.267], [10.203, 6.89, 6.517], [3.664, 8.599, 7.443], [6.085, 9.435, 5.308], [5.5, 4.629, 1.148], [10.545, 10.33, 2.783], [2.082, 6.031, 5.101], [4.026, 8.223, 5.021], [7.443, 2.785, 0.32], [6.507, 7.098, 7.206], [5.988, 0.289, 10.362], [2.517, 8.357, 10.26], [4.604, 3.736, 6.666], [8.261, 5.511, 0.159], [3.514, 6.243, 1.315], [4.464, 6.129, 8.992]], "Zr": [[8.077, 4.087, 7.675], [2.542, 3.73, 10.507], [0.283, 3.4, 5.354], [9.624, 8.271, 0.753], [8.787, 2.375, 3.396], [0.334, 4.559, 2.35], [0.997, 0.924, 0.273]]}}, "structure_relaxed_by_dft": {"cubic_cell_side_angstrom": 10.583, "positions_angstrom": {"N": [[5.993, 6.725, 8.787], [1.197, 5.019, 4.167], [9.199, 6.887, 5.111], [7.473, 8.36, 7.724], [1.355, 5.118, 9.349], [4.516, 5.345, 2.388], [3.837, 2.213, 6.932], [1.693, 3.818, 6.985], [2.49, 10.04, 10.265], [10.277, 8.639, 3.007], [7.777, 1.524, 4.952], [3.548, 6.667, 4.5], [7.46, 1.153, 10.374], [5.865, 0.331, 6.247], [5.184, 8.084, 6.425], [5.281, 1.955, 3.916], [2.415, 1.961, 9.255], [7.221, 5.667, 6.534], [1.922, 5.58, 1.28], [7.818, 4.068, 9.781], [8.88, 4.231, 4.44], [5.011, 1.035, 9.161], [5.138, 0.201, 1.337], [9.767, 10.483, 1.141], [9.434, 2.822, 7.001], [4.884, 9.289, 4.109], [0.229, 2.738, 3.39], [0.907, 7.771, 10.465], [3.425, 2.559, 2.358], [8.178, 7.109, 10.264], [3.612, 7.923, 0.978], [1.287, 6.412, 6.512], [7.776, 9.259, 4.807], [9.805, 0.499, 4.074], [1.447, 0.405, 2.35], [8.788, 9.398, 9.563], [6.011, 9.154, 10.285], [6.477, 6.021, 4.044], [1.197, 2.874, 1.128], [3.534, 10.231, 7.763], [5.825, 2.928, 1.102], [6.961, 5.427, 1.333], [9.151, 0.039, 6.944], [4.285, 5.282, 10.521], [10.105, 1.214, 9.348], [9.877, 5.633, 0.791], [4.222, 4.207, 5.012], [3.341, 7.548, 8.785]], "O": [[5.928, 7.945, 2.077], [1.005, 1.324, 6.982], [2.76, 8.561, 6.009], [8.561, 2.912, 1.491], [10.154, 8.199, 7.402], [2.311, 2.221, 4.509], [8.278, 7.346, 2.643], [9.89, 5.487, 7.493], [4.354, 4.921, 7.76], [6.158, 3.07, 6.5]], "Si": [[3.786, 2.79, 4.076], [7.958, 5.585, 4.967], [3.344, 0.455, 9.27], [6.237, 1.753, 5.342], [5.062, 8.963, 1.18], [4.96, 1.73, 2.144], [7.066, 8.064, 9.421], [2.203, 2.307, 7.538], [8.963, 0.337, 10.248], [0.785, 6.089, 0.051], [6.807, 6.675, 2.478], [1.726, 1.998, 2.808], [4.764, 0.785, 7.424], [8.929, 9.189, 7.868], [4.799, 5.541, 4.06], [10.032, 1.356, 7.651], [8.949, 8.156, 3.951], [1.029, 5.154, 7.713], [8.679, 0.131, 5.264], [10.186, 6.878, 6.501], [3.633, 8.589, 7.415], [6.072, 9.435, 5.284], [5.482, 4.622, 1.134], [10.538, 10.294, 2.784], [2.087, 6.018, 5.076], [4.01, 8.225, 4.993], [7.439, 2.781, 0.325], [6.495, 7.085, 7.189], [5.98, 0.293, 10.344], [2.514, 8.35, 10.24], [4.588, 3.734, 6.647], [8.244, 5.503, 0.163], [3.49, 6.23, 1.318], [4.459, 6.126, 8.971]], "Zr": [[8.083, 4.105, 7.676], [2.506, 3.738, 10.502], [0.291, 3.386, 5.356], [9.609, 8.24, 0.773], [8.784, 2.348, 3.397], [0.309, 4.543, 2.364], [1.01, 0.91, 0.284]]}}, "run_times": ["melt and quench on the learned potential PET-MAD-S 1.6 (with VASP's single points, to correct its pressure), 6 runs (97 to 104 atoms): 6,626 to 8,564 s each on 4 vCPUs (AMD EPYC).", "r²SCAN+rVV10 relaxation in VASP, 6 runs (97 to 104 atoms): 256 to 514 s each on 16 vCPUs (AMD EPYC, Intel Xeon).", "r²SCAN response to a field in VASP, 4 runs (97 to 104 atoms): 953 to 1,947 s each on 16 vCPUs (AMD EPYC).", "r²SCAN+rVV10 force constants in VASP, 4 runs (97 to 104 atoms): 361 to 1,047 s each on 16 vCPUs (AMD EPYC, Intel Xeon).", "r²SCAN+rVV10 elastic constants in VASP, 6 runs (97 to 104 atoms): 474 to 1,023 s each on 16 vCPUs (AMD EPYC, Intel Xeon).", "HSE06 levels in VASP, 4 runs (97 to 104 atoms): 101 to 198 s each on 16 vCPUs (AMD EPYC, Intel Xeon).", "r²SCAN optical spectrum in VASP, 4 runs (97 to 104 atoms): 462 to 660 s each on 16 vCPUs (AMD EPYC, Intel Xeon)."]}